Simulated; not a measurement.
{"formula": "RbPd2S3", "space_group": "R-3m", "property": "band gap", "method": {"name": "HSE06, without phonons or spin–orbit coupling, but for the values that name the coupling", "program": "dft", "known_error": "In our tests on nine compounds of Pd, Pt or Ir without moments, none an oxide, fluoride or chloride, HSE06 missed the measured gap by 0.3 eV on average, either way."}, "notes": ["Coordinates of k are in the reciprocal axes of the conventional cell."], "structure": {"cell": {"a": 7.005, "c": 20.395}, "sites": [["Rb", "6c", 0, 0, 0.1942], ["Pd", "3a", 0, 0, 0], ["Pd", "9e", 0.5, 0, 0], ["S", "18h", 0.1633, 0.8367, 0.6068]], "relaxed_in": "r²SCAN", "starting_structure": "a calculated one from the Alexandria database"}, "values": {"band_gap_eV": 1.85, "gap_type": "direct", "valence_top_at": "zone-boundary point k = (0, 0.5, 1)", "conduction_bottom_at": "zone-boundary point k = (0, 0.5, 1)", "least_direct_gap_eV": 1.85, "band_gap_with_spin_orbit_eV": 1.81}, "ground_state": {"method": "r²SCAN", "program": "dft", "energy_above_hull_meV_per_atom": 0, "band_gap_eV": 1.19, "magnetic_order": "none"}, "notes_on_the_results": {"notes": ["The gap with spin–orbit coupling is HSE06's, less the 0.04 eV that the coupling takes from the gap in r²SCAN on this structure.", "In r²SCAN the coupling makes the gap direct."]}, "run_times": {"this_property": ["HSE06 single point with band energies (12 atoms, 4×4×4 k-mesh, bands at 1 k-point): 30 s on 16 vCPUs (Intel Xeon).", "r²SCAN+SOC single point with band energies (12 atoms, 50 k-points, with a search for the band edges over many further k-points): 11 s on 16 vCPUs (Intel Xeon).", "Together these used 11 vCPU-minutes.", "Of these, the runs added for a study of the band edges with spin–orbit coupling (methods run: r²SCAN+SOC) used 2.9 vCPU-minutes.", "A calculation may also rest on runs that weren't added for it."]}}